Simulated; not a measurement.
{"formula": "Sr4AlRuO8", "space_group": "Cmmm", "property": "Mössbauer parameters", "of": {"nucleus": "99Ru"}, "method": {"name": "r²SCAN", "program": "dft", "known_error": "In our tests its isomer shifts missed 11 measured ones by 0.06 mm/s on average, of a range of 1.9."}, "notes": ["The parameters are for atoms at rest. Velocities are for the γ ray of 89.4 keV. The coupling is eQVzz, for the excited level's tabulated quadrupole moment Q of +231 mb (Stone, IAEA, INDC(NDS)-0833, 2021).", "The hyperfine field rests on the calculated magnetic order, leaves out its orbital and dipolar parts, which can be as large, and isn't given as a value. In our tests on two oxides, with parallel spins, it was 0.9 and 2.9 times the measured one.", "The isomer shift is against Ru metal, from the density at the nucleus by a straight line that is fitted to the measured shifts of 11 sites. Four of those are complex ions, which we calculated in salts of our own choice. We haven't compared this nucleus's calculated couplings with measured ones.", "The gradients are those of the magnetic state, whose order, uneven filling of the orbitals or slight distortion can give a site a gradient or an asymmetry that the structure's symmetry forbids.", "The gradient at Ru depends on how its open d shell is filled, which spin–orbit coupling, left out here, can change. In our tests on four salts of Fe with nearly degenerate d orbitals, the splittings were mostly 1.6 to 3 times too large.", "The remaining notes are on the crystal's structure and ground state.", "r²SCAN can choose the wrong magnetic order, or give one to a crystal that really has none."], "caution": "The crystal's structure or ground state is in some doubt; see the notes after the results.", "structure": {"cell": {"a": 5.434, "b": 12.527, "c": 5.431}, "sites": [["Sr", "4i", 0, 0.3528, 0], ["Sr", "4j", 0, 0.1435, 0.5], ["Al", "2a", 0, 0, 0], ["Ru", "2c", 0.5, 0, 0.5], ["O", "4i", 0, 0.1541, 0], ["O", "4j", 0, 0.3408, 0.5], ["O", "8o", 0.2486, 0, 0.249]], "relaxed_in": "r²SCAN", "starting_structure": "a calculated one, made by putting other elements into a structure from the Materials Project or the Crystallography Open Database and relaxing it with the learned potential PET-OMat"}, "values": {"sites": {"Ru": {"isomer_shift_mm_per_s": 0.05, "quadrupole_coupling_mm_per_s": 0.13, "Vzz_1e21_V_per_m2": 1.73, "asymmetry": 0.04, "Vzz_axis": "along b (towards a neighbouring O)", "contact_hyperfine_field_T": null}}}, "ground_state": {"method": "r²SCAN", "program": "dft", "energy_above_hull_meV_per_atom": 0, "magnetic_order": "antiferromagnetic"}, "notes_on_the_results": {"notes": ["At Ru the calculation gives a contact hyperfine field of size 47.6 T.", "By Löwdin's projections, Ru's d orbitals hold 6.01 electrons, and dxy + dx²−y² − (dxz + dyz)/2 − dz² is −0.05, with z along the axis of Vzz. These counts move charge from anions to cations, so they compare only between sites with like neighbours, and to about 0.03 electron. A positive imbalance makes Vzz more positive, but uneven p orbitals, which aren't counted, often outweigh it.", "The remaining notes are on the crystal's structure and ground state.", "Without a U, the gap in r²SCAN of a compound with moments on an open d shell can be several times too narrow.", "The ground state leaves out spin–orbit coupling, which is strong on Ru, and can change or remove the moments, and with them the order and any gap."]}, "run_times": {"this_property": ["r²SCAN single point with electric field gradients (28 atoms, 120 k-points, spin-polarised): 23 s on 16 vCPUs (AMD EPYC).", "r²SCAN single point (28 atoms, 120 k-points, spin-polarised): 31 s on 16 vCPUs (AMD EPYC).", "Together these used 14 vCPU-minutes."]}}